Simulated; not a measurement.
{"formula": "Fe2Cr3O12", "space_group": "Pbcn", "property": "Bader charges", "method": {"name": "r²SCAN+U (U = 2.5 eV on Fe and 1 eV on Cr), with Bader's analysis of the density", "program": "our DFT code", "known_error": "In our tests on over 100 crystals, our DFT code's and VASP's mean charges of an element differed by 0.01 e in the median, and by about 0.3 e at most, in perchlorates, where our DFT code's match a calculation with all the electrons."}, "notes": ["A Bader charge is not an oxidation state: in a salt it's usually smaller, and in an alloy it also counts how the atoms share the space.", "Our own script averages the atoms' charges, and gives any maximum of the density on a bond between two like atoms of a non-metal or metalloid to those atoms.", "The remaining notes are on the crystal's structure and ground state.", "In our tests on oxides, the gap in r²SCAN with a U missed measured ones by 0.5 eV on average, and was about as often too wide as too narrow.", "r²SCAN+U can choose the wrong magnetic order, or give one to a crystal that really has none."], "values": {"mean_charges_e": {"Fe": 2.05, "Cr": 2.25, "O": -0.9}, "mean_basin_volumes_Å3": {"Fe": 7.4, "Cr": 7.3, "O": 16.6}}, "structure": {"cell": {"a": 12.29, "b": 8.983, "c": 9.025}, "sites": [["Fe", "8d", 0.1202, 0.2509, 0.0399], ["Cr", "4c", 0, 0.526, 0.25], ["Cr", "8d", 0.1469, 0.0961, 0.3794], ["O", "8d", 0.0264, 0.1643, 0.4127], ["O", "8d", 0.0529, 0.3701, 0.8802], ["O", "8d", 0.0951, 0.4192, 0.1803], ["O", "8d", 0.1457, 0.0854, 0.9004], ["O", "8d", 0.1815, 0.1336, 0.2079], ["O", "8d", 0.2345, 0.1699, 0.495]], "relaxed_in": "r²SCAN+U (U = 2.5 eV on Fe and 1 eV on Cr)", "starting_structure": "a calculated one from the Alexandria database"}, "ground_state": {"method": "r²SCAN+U", "program": "our DFT code", "energy_above_hull_meV_per_atom": 0, "magnetic_order": "antiferromagnetic"}, "notes_on_the_results": {"notes": ["The basins leave out 5% of the cell, where the density is under 0.001 electrons per bohr³."]}, "run_times": {"this_property": ["Our DFT code, r²SCAN+U single point with Bader charges (68 atoms, 36 k-points, spin-polarised): 9.9 min on 16 vCPUs (Intel Xeon)."]}}